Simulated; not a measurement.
{"formula": "MoNiPdPt", "space_group": "P4mm", "property": "Bader charges", "method": {"name": "r²SCAN, with Bader's analysis of the density", "program": "our DFT code", "known_error": "In our tests on over 100 crystals, our DFT code's and VASP's mean charges of an element differed by 0.01 e in the median, and by about 0.3 e at most, in perchlorates, where our DFT code's match a calculation with all the electrons."}, "notes": ["A Bader charge is not an oxidation state: in a salt it's usually smaller, and in an alloy it also counts how the atoms share the space.", "Our own script averages the atoms' charges, and gives any maximum of the density on a bond between two like atoms of a non-metal or metalloid to those atoms.", "Electrons between the atoms, as in an electride, count as an atom's unless the density has a maximum there.", "The values leave out spin–orbit coupling."], "structure": {"cell": {"a": 2.729, "c": 7.505}, "sites": [["Mo", "1a", 0, 0, 0], ["Ni", "1b", 0.5, 0.5, 0.2228], ["Pd", "1a", 0, 0, 0.4604], ["Pt", "1b", 0.5, 0.5, 0.7385]], "relaxed_in": "r²SCAN", "starting_structure": "a calculated one from the Alexandria database"}, "values": {"mean_charges_e": {"Mo": 0.77, "Ni": -0.15, "Pd": -0.12, "Pt": -0.49}, "mean_basin_volumes_Å3": {"Mo": 13.0, "Ni": 11.4, "Pd": 14.9, "Pt": 16.6}}, "ground_state": {"method": "r²SCAN", "program": "our DFT code", "energy_above_hull_meV_per_atom": 71, "magnetic_order": "none"}, "run_times": {"this_property": ["Our DFT code, r²SCAN single point with Bader charges (4 atoms, 3,888 k-points): 41 s on 4 vCPUs (AMD EPYC)."]}}